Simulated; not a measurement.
{"formula": "Au2TaAl", "space_group": "P4mm", "property": "plasma frequency and Fermi velocity", "method": {"name": "r²SCAN", "program": "The DFT code and BoltzTraP2 26.3.1", "known_error": "In our tests on 28 metals, its plasma frequencies missed the measured ones by 13% in the median and were mostly too high, most of all in the magnets Fe and FeSn, at 1.7 and 2.6 times the measured."}, "notes": ["BoltzTraP2 interpolated the bands from 276 irreducible k-points. The sums over the Fermi surface are at 300 K, without spin–orbit coupling. The plasma frequency is Drude's, unscreened. All electrons are taken to have one mean free path λ, which isn't calculated. Correlations that make electrons heavier are left out."], "values": {"plasma_frequency_eV": 5.35, "rms_fermi_velocity_1e5_m_per_s": 8.64, "resistivity_times_mean_free_path_1e-16_ohm_m2": 15.4, "lowest_plasma_frequency_eV": 4.28, "highest_plasma_frequency_eV": 5.81, "resistivity_times_mean_free_path_along_best_axis_1e-16_ohm_m2": 13.3, "resistivity_times_mean_free_path_along_worst_axis_1e-16_ohm_m2": 22.5}, "structure": {"cell": {"a": 2.944, "c": 7.72}, "sites": [["Au", "1a", 0, 0, 0], ["Au", "1b", 0.5, 0.5, 0.2835], ["Ta", "1a", 0, 0, 0.537], ["Al", "1b", 0.5, 0.5, 0.7822]], "relaxed_in": "r²SCAN", "starting_structure": "a calculated one from the Alexandria database"}, "ground_state": {"method": "r²SCAN", "program": "dft", "energy_above_hull_meV_per_atom": 35, "magnetic_order": "none"}, "notes_on_the_results": {"notes": ["The plasma frequency is 5.81 eV in the ab plane and 4.28 along c, with a root mean square of 5.35. On their own k-mesh, these sums have 0.25 states per eV and atom at the Fermi level.", "The resistivity times λ is 13.3 × 10⁻¹⁶ Ω m² in the ab plane and 22.5 along c, with a harmonic mean of 15.4."]}, "run_times": {"this_property": ["r²SCAN single point with band energies, 3 runs (4 atoms, 845 k-points): from 12 s (bands at 115 k-points) to 15 s (bands at 276 k-points) on 4 vCPUs (AMD EPYC), summing to 41 s.", "BoltzTraP2, band interpolation and Boltzmann transport, 2 runs (4 atoms, 3 bands): 8 s (276 irreducible k-points) and 9 s (115 irreducible k-points) on 4 vCPUs (AMD EPYC).", "Together these used 3.9 vCPU-minutes."]}}